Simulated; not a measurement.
{"subject": "Segregation of Nb to the coincidence interface of Rh(111) with Ti-terminated TiN(111)", "series": ["Guests at the coincidence interface of Rh(111) with Ti-terminated TiN(111), in which the guest changes", "Nb at the interfaces of Rh (fcc), in which the other material or the faces that meet changes"], "method": "Plane-wave PAW r²SCAN, at a cutoff of 510 eV, with no spin–orbit coupling, zero-point energy or entropy. The periodic cell has 187 sites and one guest for every 1.00 nm² of the interface, 10.7 Å from its images. Its size is fixed, and its second interface, whose atoms are held, is 13.2 Å away across the Rh. The learned potential PET-MAD proposed forms at the interface from 27 starts. r²SCAN relaxed 7 of those forms, mostly the likeliest to be lowest. The perfect crystal, in a cell of 108 sites, was searched likewise. The starts had the guest both on sites and in holes, and an atom that it replaces goes to the perfect crystal. A guest beside a vacancy wasn't tried, and a large one may lie lower there. Nor was it tried on the sites of the TiN or inside that, where it may lie lower. Relaxations ran to 0.015 eV/Å, looser than the program's default, on 4 k-points with a Gaussian smearing of 0.25 eV. Each energy is a single point on 25 k-points, at a smearing of 0.15 eV, with a search for lower electronic states, extrapolated to no smearing. In those the program solves a few k-points and interpolates to the rest, which isn't its default, and the search's trials take a coarser mesh. The other cells' meshes are about as dense. The other methods are such single points on r²SCAN's lowest structures, scaled to their own volume of Rh: PBEsol (480 eV, lengths × 0.9943) and RPBE (480 eV, lengths × 1.0142). Neighbours are an element's atoms up to 1.25 times as far as its nearest. A segregation energy is a form's energy less that of the guest's lowest form in the perfect crystal, so a negative one means that the interface binds it. Whether the guest would dissolve or precipitate isn't tested.", "known_errors": "In our tests on 6 cases at interfaces, twice the area moved the lowest segregation energy by 0.04 eV on average (8% of the mean size, and at most 0.11 eV), and the change in the work of separation by 0.07 eV on average (8% of the mean size, and at most 0.18 eV). Harder searches on other potentials found a form over 0.05 eV lower, in the bulk or at the interface, in none of 20 random cases, and on the faces in 4 of 20. None of those tests had a compound wire or SiO2. ", "lab_check": "Too few measurements could be compared to pass or fail our segregation energies at interfaces. Against the only one, a loosely measured enthalpy at Al's interface with Al₂O₃, r²SCAN bound the guest too weakly, by 57% of the measured size.", "clean_interface": {"method": "r²SCAN", "surface_cells_of_wire_and_partner": [16, 13], "angle_between_their_shortest_lattice_vectors_deg": 13.9, "wire_strain_percent": 0, "partner_principal_strains_percent": [-0.4, -0.4], "wire_thickness_A": 13.2, "partner_thickness_A": 9.4, "wire_atoms_in_a_full_layer": 16, "wire_atoms_added_at_the_interface": 0, "wires_outer_layers": [{"atoms": 16, "spacing_from_the_partners_first_layer_A": 2.15}], "pairs_across_the_interface": {"Rh-N": {"shortest_A": 3.32}, "Rh-Ti": {"shortest_A": 2.34, "within_3.62_A": {"pairs_per_nm2": 54.0, "mean_A": 2.91}}}, "work_of_separation_J_m2": 5.56, "work_of_parting_one_layer_within_the_wire_J_m2": 3.4, "found_by": "learned potentials' searches over translations and the number of the wire's atoms, with the lowest forms relaxed in r²SCAN. The orientation and termination were chosen, and the interface was kept sharp."}, "in_the_perfect_crystal": [{"form": "in place of Rh", "r²SCAN": {"site_without_the_guest": {"neighbours": "12 Rh at a mean 2.69 Å", "Voronoi_volume_A3": 13.7}, "guest_to_neighbours_A": {"Rh": [2.69, 2.69, 2.69, 2.69, 2.69, 2.69, 2.69, 2.69, 2.69, 2.69, 2.69, 2.69]}, "guest_Voronoi_volume_A3": 13.8, "largest_move_of_the_host_A": 0.03, "guest_Bader_charge_e": 1.52, "guest_Hirshfeld_moment_muB": 0.0}, "PBEsol": {"guest_Hirshfeld_moment_muB": 0.0}, "RPBE": {"guest_Hirshfeld_moment_muB": 0.0}}], "at_the_interface": [{"form": "in place of Rh, 3.3 Å from the plane", "such_places_per_nm2": 3.0, "r²SCAN": {"site_without_the_guest": {"neighbours": "12 Rh at a mean 2.70 Å", "Voronoi_volume_A3": 13.9}, "guest_to_neighbours_A": {"Rh": [2.66, 2.67, 2.67, 2.67, 2.68, 2.69, 2.7, 2.71, 2.71, 2.72, 2.76, 2.78]}, "guest_Voronoi_volume_A3": 14.0, "largest_move_of_the_host_A": 0.03, "guest_Bader_charge_e": 1.49, "guest_Hirshfeld_moment_muB": 0.0, "segregation_energy_eV": 0.19}, "PBEsol": {"guest_Hirshfeld_moment_muB": 0.0}, "RPBE": {"guest_Hirshfeld_moment_muB": 0.0}}, {"form": "in place of Rh, 3.3 Å from the plane", "such_places_per_nm2": 3.0, "r²SCAN": {"site_without_the_guest": {"neighbours": "12 Rh at a mean 2.71 Å", "Voronoi_volume_A3": 14.0}, "guest_to_neighbours_A": {"Rh": [2.66, 2.67, 2.67, 2.68, 2.7, 2.71, 2.71, 2.72, 2.72, 2.73, 2.77, 2.77]}, "guest_Voronoi_volume_A3": 14.1, "largest_move_of_the_host_A": 0.04, "guest_Bader_charge_e": 1.49, "guest_Hirshfeld_moment_muB": 0.0, "segregation_energy_eV": 0.2}}, {"form": "in place of Rh, 3.3 Å from the plane", "such_places_per_nm2": 3.0, "r²SCAN": {"site_without_the_guest": {"neighbours": "12 Rh at a mean 2.71 Å", "Voronoi_volume_A3": 14.0}, "guest_to_neighbours_A": {"Rh": [2.65, 2.67, 2.68, 2.68, 2.69, 2.7, 2.72, 2.72, 2.72, 2.74, 2.75, 2.79]}, "guest_Voronoi_volume_A3": 14.1, "largest_move_of_the_host_A": 0.05, "guest_Bader_charge_e": 1.48, "guest_Hirshfeld_moment_muB": 0.0, "segregation_energy_eV": 0.23}}, {"form": "in place of Rh, 3.4 Å from the plane", "such_places_per_nm2": 3.0, "r²SCAN": {"site_without_the_guest": {"neighbours": "12 Rh at a mean 2.70 Å", "Voronoi_volume_A3": 13.9}, "guest_to_neighbours_A": {"Rh": [2.65, 2.66, 2.66, 2.68, 2.68, 2.69, 2.69, 2.7, 2.71, 2.72, 2.75, 2.81]}, "guest_Voronoi_volume_A3": 13.9, "largest_move_of_the_host_A": 0.06, "guest_Bader_charge_e": 1.48, "guest_Hirshfeld_moment_muB": 0.0, "segregation_energy_eV": 0.27}}, {"form": "in place of Rh, 3.3 Å from the plane", "such_places_per_nm2": 3.0, "r²SCAN": {"site_without_the_guest": {"neighbours": "12 Rh at a mean 2.70 Å", "Voronoi_volume_A3": 13.9}, "guest_to_neighbours_A": {"Rh": [2.66, 2.67, 2.67, 2.68, 2.7, 2.7, 2.7, 2.71, 2.72, 2.72, 2.72, 2.76]}, "guest_Voronoi_volume_A3": 13.9, "largest_move_of_the_host_A": 0.06, "guest_Bader_charge_e": 1.48, "guest_Hirshfeld_moment_muB": 0.0, "segregation_energy_eV": 0.28}}, {"form": "in place of Rh, 3.4 Å from the plane (the tightest site)", "such_places_per_nm2": 1.0, "r²SCAN": {"site_without_the_guest": {"neighbours": "12 Rh at a mean 2.68 Å", "Voronoi_volume_A3": 13.7}, "guest_to_neighbours_A": {"Rh": [2.67, 2.67, 2.67, 2.68, 2.68, 2.69, 2.69, 2.69, 2.69, 2.72, 2.72, 2.72]}, "guest_Voronoi_volume_A3": 13.8, "largest_move_of_the_host_A": 0.04, "guest_Bader_charge_e": 1.48, "guest_Hirshfeld_moment_muB": 0.0, "segregation_energy_eV": 0.33}}, {"form": "in place of Rh, 1.1 Å from the plane (the roomiest site)", "such_places_per_nm2": 3.0, "r²SCAN": {"site_without_the_guest": {"neighbours": "2 Ti at a mean 2.62 Å, 9 Rh at a mean 2.71 Å and 2 N at a mean 3.71 Å", "Voronoi_volume_A3": 14.2}, "guest_to_neighbours_A": {"Rh": [2.53, 2.58, 2.62, 2.63, 2.63, 2.69, 2.7, 2.75, 2.82], "Ti": [2.77, 3.0, 3.36]}, "guest_Voronoi_volume_A3": 14.4, "largest_move_of_the_host_A": 0.09, "guest_Bader_charge_e": 1.13, "guest_Hirshfeld_moment_muB": 0.0, "segregation_energy_eV": 1.55}}], "lowest_form": {"segregation_energy_eV": {"r²SCAN": 0.19, "PBEsol": 0.11, "RPBE": 0.14}, "agreement": "The methods agree on the sign. In r²SCAN, PBEsol and RPBE the guest prefers the bulk. They span 0.08 eV, or 42% of the largest."}, "cohesion": {"method": "The cell is parted between its two materials by 13 Å of vacuum, with a dipole correction, and relaxed. The change in the work of separation is the guest's energy on the faces less that in its lowest form at the interface (Rice and Wang's measure), so a positive one strengthens it and a negative one embrittles it. This is ideal brittle parting, with no plasticity, and it matters only as far as the guest gathers there. r²SCAN relaxed 4 of the potential's forms on the faces. The two materials stay joined at the cell's second interface.", "lab_check": "This sort missed its lab check, of the sign of a guest's effect on adhesion. With the guest in the lowest form that counted on either face, r²SCAN (in some cases r²SCAN+rVV10) had the right sign in 12 of 13 cases where it lowers a measured adhesion, and in 6 of 11 where it raises one (3 of 11 before we found values on oxides' faces unsound, and stopped counting them). With the guest kept on the wire's face those were 9 of 13 and 9 of 11. Most of the measurements are loose, and a bare face can be far more reactive than a real one.", "doubts": ["Some of these results are doubtful; see the notes after them."], "with_the_guest_on_the_face_of_the_wire": {"form": "in place of Rh, 2.0 Å beneath the outermost plane of the face of Rh", "r²SCAN": {"site_without_the_guest": {"neighbours": "12 Rh at a mean 2.68 Å", "Voronoi_volume_A3": 13.6}, "guest_to_neighbours_A": {"Rh": [2.61, 2.62, 2.62, 2.68, 2.68, 2.68, 2.68, 2.68, 2.68, 2.75, 2.76, 2.76]}, "guest_Voronoi_volume_A3": 13.6, "largest_move_of_the_host_A": 0.05, "guest_Bader_charge_e": 1.54, "guest_Hirshfeld_moment_muB": 0.02, "change_in_work_function_eV": -0.04, "segregation_energy_eV": -0.32}, "PBEsol": {"guest_Hirshfeld_moment_muB": 0.0}, "RPBE": {"guest_Hirshfeld_moment_muB": 0.0}, "change_in_work_of_separation_eV_per_guest": {"r²SCAN": -0.51, "PBEsol": -0.4, "RPBE": -0.43}}, "with_the_guest_on_the_face_of_the_other_material": {"form": "added, 2.0 Å beyond the outermost plane of the face of TiN", "r²SCAN": {"guest_to_neighbours_A": {"Ti": [2.64, 2.65, 2.65], "N": [3.64, 3.65, 3.65]}, "largest_move_of_the_host_A": 0.06, "guest_Bader_charge_e": -0.59, "guest_Hirshfeld_moment_muB": 2.28, "change_in_work_function_eV": -0.65}, "PBEsol": {"guest_Hirshfeld_moment_muB": 1.83}, "RPBE": {"guest_Hirshfeld_moment_muB": 2.06}}, "notes_on_the_results": {"doubts": ["In r²SCAN, PBEsol and RPBE, on the faces, the cell without the guest is magnetic, and the guest can change its moments.", "The clean Rh parts more easily within itself, so this isn't where the joint would break, and its own atoms may also gain by staying on the other face."]}}, "structure": {"about": "The lowest form at the interface, relaxed in r²SCAN, in Å, from the guest outwards. The interface is normal to z.", "cell": [[10.749, 0.0, 0.0], [-5.375, 9.309, 0.0], [5.375, -3.103, 22.64]], "atoms": "Nb 0.00 0.00 0.00; Rh 2.66 0.01 -0.02; Rh 1.29 2.34 -0.04; Rh -1.37 2.29 -0.04; Rh -1.33 -2.32 -0.05; Rh 1.31 0.77 -2.21; Rh -2.69 -0.02 -0.02; Rh 1.36 -2.33 -0.06; Rh -0.01 -1.54 -2.23; Rh -1.36 0.76 -2.22; Rh -1.29 -0.80 2.25; Rh -0.02 1.56 2.28; Rh 1.41 -0.81 2.26; Rh 0.06 -3.13 2.11; Rh 2.67 -1.55 -2.23; Rh -0.04 3.09 -2.22; Rh 2.63 1.62 2.24; Rh -2.71 -1.56 -2.22; Rh -2.75 1.49 2.24; Ti 0.34 -0.09 4.38; Rh 3.96 2.34 -0.05; Rh -2.66 -3.02 2.23; Rh -0.04 4.63 -0.02; Rh 4.00 0.77 -2.23; Rh -1.42 3.81 2.24; Rh 2.65 3.10 -2.24; Rh 4.01 -2.35 -0.02; Rh -4.07 2.28 -0.06; Rh -2.72 3.08 -2.24; Rh 1.32 -3.89 -2.24; Rh 1.32 -0.78 -4.42; Rh -1.37 -3.88 -2.24; Rh 4.01 -0.82 2.27; Rh -0.03 1.54 -4.42; Rh -1.37 -0.77 -4.42; Rh -4.06 0.76 -2.23; Rh 1.30 3.95 2.25; Rh -4.08 -0.76 2.28; Rh 2.72 -3.20 2.23; Ti -1.66 2.04 4.39; Ti -2.56 -0.83 4.38; Ti 1.21 2.71 4.39; Ti -0.53 -2.95 4.37; Rh 5.34 -0.01 -0.02; Rh -2.72 4.61 -0.05; Rh 2.66 1.55 -4.45; Rh -0.02 -3.12 -4.43; Rh -2.73 1.55 -4.45; Ti 2.43 -2.24 4.38; Ti 3.29 0.56 4.36; N -0.88 -1.31 5.56; N -0.03 1.55 5.59; N 2.02 -0.58 5.56; Rh -4.11 3.81 2.11; Rh 5.35 -1.55 -2.21; Rh 4.00 -3.89 -2.22; Rh 4.00 -0.79 -4.41; Rh -1.36 3.86 -4.41; Rh 1.31 3.87 -4.42; Rh 2.67 -3.12 -4.41; Rh -2.71 -3.09 -4.41; Rh -4.06 -0.77 -4.41; Rh -5.50 1.54 2.22; N -2.90 0.83 5.57; Ti -4.54 1.31 4.36; N 1.18 -3.44 5.51; Rh 5.39 -3.09 2.27; Rh -5.41 3.09 -2.23; Rh -0.01 -0.01 -6.62; N 2.86 2.24 5.56; Ti 4.11 3.37 4.36; Ti -1.27 0.35 6.76; Ti 1.69 -5.08 4.37; N -2.08 3.71 5.56; Ti 0.79 -1.79 6.74; Ti 1.62 1.08 6.76; Ti 5.34 -1.56 4.39; Rh 6.70 -2.32 -0.02; Rh -1.36 -2.29 -6.59; Rh -5.40 4.65 -0.09; Rh -4.06 3.86 -4.41; Rh 1.36 -2.35 -6.59; Rh 2.67 -0.03 -6.62; N -1.70 -4.22 5.51; Rh 1.30 2.34 -6.63; Rh -1.38 2.31 -6.63; Rh -5.42 1.54 -4.41; Rh -2.74 0.00 -6.62; N 4.09 -2.73 5.54; N 4.95 0.12 5.54; Ti -0.45 3.22 6.76; Ti -2.11 -2.52 6.75; Rh 5.36 -3.11 -4.41; Ti 4.54 -4.40 4.36; Ti 3.69 -1.06 6.76; Ti -3.33 2.50 6.75; N -4.96 2.99 5.51; N 0.38 -0.12 8.02; Rh 6.68 -3.88 -2.22; Rh 4.03 -2.35 -6.61; Rh -4.06 -2.31 -6.61; Rh -4.10 2.30 -6.60; Rh -0.02 4.67 -6.62; Rh -6.76 3.96 2.11; Ti -0.03 -4.66 6.72; Ti 2.86 -3.93 6.75; Ti 4.53 1.78 6.75; N -2.51 -0.85 8.01; N -1.68 2.02 8.02; Rh -2.69 4.62 -6.58; N -0.45 -2.99 7.99; Rh -5.43 -0.02 -6.61; N 1.21 2.74 8.02; N 2.44 -2.26 8.00; N 3.28 0.60 8.01; Rh -6.76 3.88 -4.41; Rh 0.07 -1.55 -8.87; Rh -1.34 0.75 -8.91; Rh 1.31 0.81 -8.91; N 6.99 -2.05 5.54; Rh 8.01 -4.63 -0.05; N -4.57 1.31 8.00; Ti 7.38 -3.74 4.37; Ti -0.85 -1.32 9.26; Rh -2.67 -1.50 -8.88; Ti -0.03 1.55 9.29; Rh 2.69 -1.63 -8.88; Rh -0.06 3.08 -8.91; Ti 5.74 -3.23 6.76; Ti 6.59 -0.37 6.77; Ti 2.05 -0.59 9.26; N 4.11 3.46 7.99; N 1.62 -5.13 7.99; N 6.16 -4.92 5.57; Rh -5.40 4.65 -6.55; Ti -2.92 0.82 9.26; Rh -6.79 2.31 -6.59; N 5.34 -1.56 8.00; Rh -2.77 3.01 -8.87; Rh -4.14 0.78 -8.88; Ti 1.20 -3.46 9.24; Ti 2.87 2.27 9.26; N 4.50 -4.42 8.01; Rh -1.35 5.35 -8.88; Ti 4.09 -2.74 9.24; Ti 4.94 0.12 9.24; Rh -5.41 -1.56 -8.91; N -1.24 0.33 10.49; N 0.81 -1.80 10.44; N 1.63 1.11 10.49; Rh -5.49 3.12 -8.75; Ti -4.98 2.98 9.24; N -2.09 -2.53 10.44; N -0.48 3.21 10.49; Rh -4.04 5.34 -8.75; Ti -0.90 -1.31 -11.01; Ti -0.03 1.55 -11.03; N 3.70 -1.06 10.46; Ti 2.03 -0.56 -11.00; Rh -6.82 0.79 -8.88; N -3.36 2.49 10.44; Ti 3.27 -5.62 9.26; Ti -2.89 0.82 -11.00; N -0.03 -4.66 10.41; Rh -8.09 4.70 -6.59; N 2.84 -3.94 10.44; N 7.40 -3.71 8.00; N 4.53 1.81 10.44; Ti 7.82 -5.38 6.75; Ti 7.00 -2.05 9.24; Ti -2.07 3.73 -11.01; Ti -3.79 -2.05 -11.01; Ti 0.77 4.39 -11.00; Ti 4.11 -2.71 -11.01; Ti 6.16 -4.89 9.26; Rh -6.68 5.49 -8.75; N 5.73 -3.23 10.46; N 6.60 -0.38 10.46; Ti -4.90 2.94 -11.00; Ti -5.79 0.09 -11.01; Rh -8.15 3.19 -8.87; Ti -4.18 5.94 -11.00; Ti 9.06 -4.19 9.24; Ti -7.87 2.22 -11.01; Rh -9.39 5.49 -8.88; Ti -7.13 5.07 -11.00; N 7.82 -5.36 10.44"}, "run_times": ["relaxations with the learned potential PET-MAD, which propose the guest's sites, 3 runs (108 to 187 atoms): 96 to 178 s each on 16 vCPUs (AMD EPYC, Intel Xeon).", "r²SCAN relaxation, 4 runs (108 to 109 atoms): 135 to 426 s each on 8 vCPUs (AMD EPYC, Intel Xeon).", "r²SCAN single point, with a search for lower electronic states, in the DFT code, 3 runs (108 to 187 atoms): 35 to 129 s each on one H200.", "r²SCAN single point, with a search for lower electronic states, in the DFT code, 7 runs (108 to 187 atoms): 348 to 2,289 s each on 16 vCPUs (AMD EPYC, Intel Xeon, Intel Xeon 6975P-C).", "PBEsol stresses of the perfect crystal, for its lattice, in the DFT code (1 atoms): 6 s on 16 vCPUs (AMD EPYC).", "PBEsol single point, with a search for lower electronic states, in the DFT code (108 atoms): 147 s on 16 vCPUs (Intel Xeon).", "PBEsol single point, with a search for lower electronic states, in the DFT code, 4 runs (108 to 188 atoms): 25 to 89 s each on one H100.", "RPBE stresses of the perfect crystal, for its lattice, in the DFT code (1 atoms): 5 s on 16 vCPUs (AMD EPYC).", "RPBE single point, with a search for lower electronic states, in the DFT code (108 atoms): 541 s on 16 vCPUs (Intel Xeon).", "RPBE single point, with a search for lower electronic states, in the DFT code, 2 runs (108 to 187 atoms): 24 to 74 s each on one H200.", "r²SCAN relaxation (187 atoms): 13 s on one H200.", "r²SCAN relaxation, 8 runs (187 atoms): 180 to 335 s each on 16 vCPUs (AMD EPYC, Intel Xeon).", "r²SCAN single point, with a search for lower electronic states, in the DFT code, in which at least one calculation stopped for want of memory: 112 s on 16 vCPUs (Intel Xeon).", "r²SCAN single point, with a search for lower electronic states, in the DFT code (187 atoms): 1,036 s on 32 vCPUs (AMD EPYC).", "PBEsol single point, with a search for lower electronic states, in the DFT code, 2 runs (187 atoms): 68 to 77 s each on one H200.", "RPBE single point, with a search for lower electronic states, in the DFT code, 4 runs (187 to 188 atoms): 43 to 60 s each on one H100.", "r²SCAN relaxation, 7 runs (187 to 188 atoms): 45 to 66 s each on one H100.", "r²SCAN single point, with a search for lower electronic states, in the DFT code, 3 runs (187 to 188 atoms): 107 to 345 s each on one H100."]}